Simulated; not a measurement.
{"property": "formation energy of a set of charged defects, by several methods", "host": "SrF2", "host_structure": "fluorite-type", "defect": "Frenkel pair of F", "definition": "The energy to make a vacancy of F and an interstitial F, which was relaxed from the centre of an empty cube, with the defects far apart and fully charged.", "in_every_method": "The structures are r²SCAN's, in fixed supercells on the host's r²SCAN lattice, and the other methods' values are at those. A method shares the doubts of those that it builds on. There is no zero-point, thermal or spin–orbit term, and the two functionals have no added dispersion term. The supercells have no spin polarisation.", "check_against_measurements": "The measured energies were of five alkali halides and three fluorite-type fluorides, and are themselves unsure by 0.1 to 0.3 eV. None was of doubly charged defects, for which the error from the cell's size is likely to be several times as large.", "methods": [{"method": "r²SCAN", "program": "dft", "how": "Plane-wave PAW DFT at 520 eV, in 324 sites. The structures were relaxed with Γ alone, and the value is from single points with one mean-value k-point. It includes 0.36 eV for the periodic images, as point charges in r²SCAN's static permittivity of 6.6.", "known_error": "It missed 8 measured pair energies of halides by 0.20 eV on average (at worst 0.31 too low).", "formation_energy_eV": 2.26}, {"method": "HSE06", "program": "dft", "how": "r²SCAN's value, plus the change from r²SCAN to HSE06 in self-consistent single points, in 96 sites at 520 eV with one mean-value k-point.", "known_error": "It missed 8 measured pair energies of halides by 0.32 eV on average (at worst 0.52 too low).", "formation_energy_eV": 2.3}, {"method": "RPA+ on r²SCAN's orbitals", "program": "dft", "how": "r²SCAN's value, plus the change from r²SCAN to exact exchange with random-phase correlation and a local short-range correction, evaluated once on r²SCAN's orbitals. That is for the whole cell of 96 sites at 500 eV, without the cores' correlation, at the one k-point (½, ½, 0).", "known_error": "It missed 8 measured pair energies of halides by 0.12 eV on average (at worst 0.31 too high).", "formation_energy_eV": 2.36, "each_run_with_its_scf": ["28.6 minutes on 32 vCPUs, with 24 GiB", "61.1 minutes on 32 vCPUs, with 24 GiB", "64.5 minutes on 32 vCPUs, with 23 GiB"]}, {"method": "RPA+ on HSE06's orbitals", "program": "dft", "how": "HSE06's value, plus the change from HSE06 to exact exchange with random-phase correlation and a local short-range correction, evaluated once on HSE06's orbitals. That is for the whole cell of 96 sites at 500 eV, without the cores' correlation, at the one k-point (½, ½, 0).", "known_error": "It missed 8 measured pair energies of halides by 0.12 eV on average (at worst 0.31 too high).", "formation_energy_eV": 2.36, "each_run_with_its_scf": ["73.2 minutes on 32 vCPUs, with 28 GiB", "86.1 minutes on 32 vCPUs, with 28 GiB", "84.9 minutes on 32 vCPUs, with 28 GiB"]}, {"method": "CCSD(T) embedded in RPA+", "program": "dft", "how": "The value in RPA+ on HSE06's orbitals, plus the change when coupled cluster with singles, doubles and perturbative triples replaces it for 40 electrons on and around 1 F and 4 Sr, and in turn for 64 electrons on and around 8 F in the perfect crystal, and for the same region with its defect, in the same cell and at the same k-point. It keeps about 8 to 11 virtual natural orbitals for each occupied one, with an MP2 correction for more. The rest of the crystal stays in RPA+.", "known_error": "It missed 8 measured pair energies of halides by 0.26 eV on average (at worst 0.57 too low). That is further than RPA+ or r²SCAN, partly from its few virtual orbitals: 18 for each occupied one raised NaCl's by 0.27 eV, though 20 hardly moved LiF's.", "doubts": ["Some of these results are doubtful; see the notes after them."], "formation_energy_eV": 2.28, "each_run_with_its_scf_and_rpa": ["68.2 minutes on 32 vCPUs, with 29 GiB", "127.4 minutes on 32 vCPUs, with 28 GiB", "97.1 minutes on 32 vCPUs, with 36 GiB", "87.2 minutes on 32 vCPUs, with 40 GiB"], "notes_on_the_results": {"doubts": ["Each defect's region reaches only its nearest neighbours, which are cations for one and anions for the other, though the next ions are only 15% further away in the perfect crystal. So the two regions' errors needn't cancel, and no larger region was tried."]}}], "warnings_in_those_runs": {"correlation_precision": "With these settings, the correlated method runs partly below double precision."}, "structures": {"about": "r²SCAN's places in the smaller cell, in Å, of the atoms near the change, in the perfect crystal and then with each defect. A star marks CCSD(T)'s region.", "unit_cell_ang": [[5.791, 0.0, 0.0], [0.0, 5.791, 0.0], [0.0, 0.0, 5.791]], "supercell_ang": [[11.582, 0.0, 0.0], [0.0, 11.582, 0.0], [0.0, 0.0, 11.582]], "atoms": [["F* 0.00 0.00 0.00 → absent", "Sr* -1.45 -1.45 -1.45 → -1.55 -1.55 -1.55", "Sr* -1.45 1.45 1.45 → -1.55 1.55 1.55", "Sr* 1.45 -1.45 1.45 → 1.55 -1.55 1.55", "Sr* 1.45 1.45 -1.45 → 1.55 1.55 -1.55", "F 2.90 0.00 0.00 → 2.69 0.00 0.00", "F 0.00 2.90 0.00 → 0.00 2.70 0.00", "F 0.00 0.00 2.90 → 0.00 0.00 2.70", "F 0.00 0.00 -2.90 → 0.00 0.00 -2.70", "F 0.00 -2.90 0.00 → 0.00 -2.70 0.00", "F -2.90 0.00 0.00 → -2.70 0.00 0.00"], ["F* absent → 0.00 0.00 0.00", "F* -1.45 1.45 -1.45 → -1.53 1.53 -1.53", "F* -1.45 -1.45 -1.45 → -1.53 -1.53 -1.53", "F* -1.45 1.45 1.45 → -1.53 1.53 1.53", "F* 1.45 1.45 -1.45 → 1.53 1.53 -1.53", "F* 1.45 1.45 1.45 → 1.53 1.53 1.53", "F* 1.45 -1.45 -1.45 → 1.53 -1.53 -1.53", "F* -1.45 -1.45 1.45 → -1.53 -1.53 1.53", "F* 1.45 -1.45 1.45 → 1.53 -1.53 1.53", "Sr -2.89 0.00 0.00 → -2.76 0.00 0.00", "Sr 0.00 2.89 0.00 → 0.00 2.76 0.00", "Sr 0.00 0.00 -2.89 → 0.00 0.00 -2.76", "Sr 0.00 0.00 2.90 → 0.00 0.00 2.76", "Sr 0.00 -2.90 0.00 → 0.00 -2.76 0.00", "Sr 2.90 0.00 0.00 → 2.76 0.00 0.00"]]}, "run_times": ["r²SCAN relaxation of the crystal, in the DFT code (12 atoms): 13 s on 16 vCPUs (AMD EPYC).", "r²SCAN relaxation, in the DFT code, 4 runs (95 to 325 atoms): 19 to 181 s each on 16 vCPUs (AMD EPYC, Intel Xeon).", "r²SCAN single point, in the DFT code, 6 runs (95 to 325 atoms): 13 to 119 s each on 16 vCPUs (AMD EPYC).", "HSE06 single point, in the DFT code, 3 runs (95 to 97 atoms): 74 to 77 s each on 16 vCPUs (AMD EPYC).", "RPA+ single point, in the DFT code, 6 runs (95 to 97 atoms): 1,714 to 5,167 s each on 32 vCPUs (Intel Xeon).", "CCSD(T) within RPA+ single point, in the DFT code, 4 runs (95 to 97 atoms): 4,092 to 7,648 s each on 32 vCPUs (AMD EPYC, Intel Xeon)."]}